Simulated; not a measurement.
{"formula": "Ba2Mg12Zn5", "space_group": "R-3m", "property": "electric field gradients and quadrupole couplings", "method": {"name": "r²SCAN", "program": "dft", "known_error": "In our tests on 74 crystals, 83 quadrupole couplings of various elements lay typically 10% from the measured ones, and within 25% four times in five, though small ones can be far off."}, "notes": ["The gradients are for atoms at rest. Vzz is the tensor's principal value of largest size. A coupling is the size of eQVzz/h, for the isotope's tabulated quadrupole moment Q (Stone, IAEA, INDC(NDS)-0833, 2021). A site's number counts its element's sites in the structure's order."], "caution": "Some of these results are doubtful; see the notes after them.", "structure": {"cell": {"a": 10.178, "c": 14.812}, "sites": [["Ba", "6c", 0, 0, 0.3383], ["Mg", "18f", 0.2876, 0, 0], ["Mg", "18h", 0.1565, 0.8435, 0.1797], ["Zn", "6c", 0, 0, 0.089], ["Zn", "9d", 0.5, 0, 0.5]], "relaxed_in": "r²SCAN", "starting_structure": "a calculated one from the Alexandria database"}, "values": {"sites": {"Ba": {"Vzz_1e21_V_per_m2": null}, "Mg1": {"Vzz_1e21_V_per_m2": 0.84, "asymmetry": 0.24, "isotope": "25Mg", "quadrupole_coupling_size_MHz": 4.02, "highest_NQR_line_MHz": 1.19}, "Mg2": {"Vzz_1e21_V_per_m2": 0.72, "asymmetry": 0.68, "isotope": "25Mg", "quadrupole_coupling_size_MHz": 3.46, "highest_NQR_line_MHz": 0.965}, "Zn1": {"Vzz_1e21_V_per_m2": -1.8, "asymmetry": 0.0, "Vzz_axis": "along c (towards a neighbouring Zn)", "isotope": "67Zn", "quadrupole_coupling_size_MHz": 5.31, "highest_NQR_line_MHz": 1.59}, "Zn2": {"Vzz_1e21_V_per_m2": -2.06, "asymmetry": 0.39, "Vzz_axis": "at 71° to its shortest bond (to Mg)", "isotope": "67Zn", "quadrupole_coupling_size_MHz": 6.07, "highest_NQR_line_MHz": 1.77}}}, "ground_state": {"method": "r²SCAN", "program": "dft", "energy_above_hull_meV_per_atom": 50, "magnetic_order": "none"}, "notes_on_the_results": {"notes": ["In 10²¹ V/m², Vzz comes out as +0.36 (asymmetry 0.00) at Ba. That isn't given as a value, since it changes much with the k-points.", "At Zn2, a coarser mesh of k-points changes the gradient by 7%.", "At Mg1 and Mg2, a coarser mesh of k-points may change the gradient by up to a quarter, or by 0.04 × 10²¹ V/m² where it is small."]}, "run_times": {"this_property": ["r²SCAN single point with electric field gradients, 2 runs (19 atoms): 12 s (200 k-points) and 21 s (500 k-points) on 16 vCPUs (AMD EPYC)."]}}